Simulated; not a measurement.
{"material": "Cmc2₁ WP₂(010) on I4/mmm Pt₂Si(101)", "family": "joints between two conductors", "design": {"substrate": "Pt2Si", "film": "WP2", "fit": 1}, "method": "One abrupt interface between two stoichiometric slabs in vacuum, at 0 K, with the film strained to the substrate. Indices are on the axes of each space group's standard setting. Each crystal was relaxed beforehand in r²SCAN+rVV10 in VASP. The learned potential PET-MAD ranked its faces and endings, and with D3 chose the arrangement, and but for magnetic metals and some other magnets set the film's thinning and inner displacements and each slab's far face, which DFT holds as they are. r²SCAN+rVV10 in our DFT code (PAW, 480 eV, dipole correction) relaxed up to 6 Å on each side of the interface, and the same atoms of each slab alone, for up to three pairs of endings. The values are those of the pair with the highest work of separation less the cost of its two cuts, which is the potential's less what the bare slabs gain in DFT.", "check_against_measurements": {"summary": "The works were compared with published values for 30 pairs. The 6 pairs of solid elements, whose values rest on estimated surface energies, were 0.27 J/m² off (root mean square), but the 24 of a metal on a carbide, nitride or boride, mostly measured as liquid drops and then raised by 28% (the median by which the solid metals' calculated surface energies exceed their liquids' measured surface tensions), were 1.3 J/m² too high on average, and their differences hardly beat predicting none (1.15 against 1.26 J/m²). The work functions of 41 faces, nearly all of elements, were 0.31 eV off, and 0.11 eV too low on average. Works between other compounds, and the distance, are unchecked. About a fifth of the library was added after this comparison: most of its magnets, ordered alloys and semimetals, every crystal of over 24 atoms, and those with Pr, Nd or a noble gas.", "properties": {"work of separation": {"bar": "missed, with an error in a change of 1.18 J/m², against a bar of 0.45 and 1.44 for predicting no change", "least_change_taken_as_resolved": "1.45 J/m²"}, "contact potential": {"bar": "missed, with an error in a change of 0.41 eV, against a bar of 0.30 and 0.82 for predicting no change", "least_change_taken_as_resolved": "0.45 eV"}}}, "warnings": ["Nothing tests how far the two crystals would react in time, or whether this interface could be grown. Other faces, endings or oxygen contents can give very different values."], "substrate": {"formula": "Pt2Si", "space_group": "I4/mmm", "lattice_lengths_A": [3.938, 3.938, 5.954], "face": "(101)", "cells_in_the_ending": 1, "outer_planes_before_relaxing": "Pt, Si at 0.8 Å, Pt at 1.6 Å", "on_the_relaxed_bare_face": "each element's outermost atom lies at a depth of 0.0 Å for Pt and 0.5 Å for Si", "bare_work_function_eV": 5.05}, "film": {"formula": "WP2", "space_group": "Cmc2_1", "lattice_lengths_A": [3.172, 11.144, 4.972], "face": "(010)", "cells_in_the_ending": 1, "outer_planes_before_relaxing": "P, WP at 1.3 Å", "on_the_relaxed_bare_face": "each element's outermost atom lies at a depth of 0.0 Å for P and 1.3 Å for W", "note": "The lattice lengths are the unstrained crystal's, and the bare levels the strained film's.", "bare_work_function_eV": 5.0}, "fit": "7 cells of WP₂(010) on 8 of Pt₂Si(101), with [10-2] along [15-1], in 112.4 Å² and 222 atoms; the film is strained by +1.6% and +0.3% in the plane and −0.4% along its normal", "values": {"work_of_separation_J_per_m2": 1.8, "shortest_distance_across_A": 2.23, "contact_potential_eV": -0.04}, "standard_errors": {}, "definitions": {"work_of_separation_J_per_m2": "The energy to part the interface into two relaxed slabs, with the film still strained.", "shortest_distance_across_A": "The shortest distance between an atom of the substrate and one of the film.", "contact_potential_eV": "The film's work function less the substrate's, on the bare faces that join."}, "search": ["the learned potential PET-MAD, with D3's dispersion, relaxed 32 placings, and has a work of separation of 2.01 J/m² for this one", "Pt₂Si ends, before relaxing and in one cell of its face, in Pt, Si at 0.8 Å, Pt at 1.6 Å", "WP₂ ends, before relaxing and in one cell of its face, in P, WP at 1.3 Å"], "other_endings": [], "bonding": "shortest distance across 2.23 Å (P–Pt, the film's atom first); contacts within 1.17 times their covalent radii and 0.7 Å of both atoms' shortest: P–Pt 8.0 per nm² at 2.23–2.47 Å, W–Pt 2.7 per nm² at 2.87–2.98 Å", "structure": {"cell_A": [[9.845, -3.569, 0.0], [1.969, 10.708, 0.0], [0.0, 0.0, 43.2]], "symbols": "Pt Si Pt Pt Si Pt Pt Si Pt Pt Si Pt Pt Si Pt Pt Si Pt Pt Si Pt Pt Si Pt Pt Si Pt Pt Si Pt Pt Si Pt Pt Si Pt Pt Si Pt Pt Si Pt Pt Si Pt Pt Si Pt Pt Si Pt Pt Si Pt Pt Si Pt Pt Si Pt Pt Si Pt Pt Si Pt Pt Si Pt Pt Si Pt Pt Si Pt Pt Si Pt Pt Si Pt Pt Si Pt Pt Si Pt Pt Si Pt Pt Si Pt Pt Si Pt P W P P W P P W P P W P P W P P W P P W P P W P P W P P W P P W P P W P P W P P W P P W P P W P P W P P W P P W P P W P P W P P W P P W P P W P P W P P W P P W P P W P P W P P W P P W P P W P P W P P W P P W P P W P P W P P W P P W P P W P P W P P W P", "substrate_atoms": 96, "positions_from_the_learned_potential_A": [[1.97, 1.59, 7.4], [3.94, 0.38, 7.88], [3.94, 2.79, 8.84], [3.94, 0.42, 10.42], [3.94, 2.77, 11.25], [1.97, 1.55, 12.05], [3.94, 2.64, 13.7], [1.98, 1.43, 14.51], [3.96, 0.17, 15.31], [2.02, 1.34, 16.93], [9.81, -3.32, 17.83], [3.87, 2.34, 18.72], [3.94, 5.16, 7.4], [5.91, 3.95, 7.88], [5.91, 6.36, 8.84], [5.91, 3.99, 10.42], [5.91, 6.34, 11.25], [3.94, 5.12, 12.05], [5.91, 6.21, 13.7], [3.94, 4.99, 14.52], [5.94, 3.74, 15.31], [4.02, 4.84, 16.94], [2.06, 3.71, 17.84], [5.9, 6.05, 18.53], [5.9, 8.72, 7.4], [7.87, 7.52, 7.88], [5.91, -0.78, 8.84], [7.88, 7.56, 10.42], [5.91, -0.8, 11.25], [5.91, 8.69, 12.05], [5.91, -0.93, 13.7], [5.88, 8.55, 14.52], [7.85, 7.33, 15.29], [5.91, 8.49, 17.03], [3.95, 7.36, 17.9], [5.99, -1.17, 18.75], [5.9, 1.59, 7.4], [7.87, 0.38, 7.88], [7.87, 2.79, 8.84], [7.88, 0.42, 10.42], [7.88, 2.77, 11.25], [5.91, 1.55, 12.05], [7.88, 2.64, 13.7], [5.91, 1.42, 14.5], [7.83, 0.19, 15.33], [5.89, 1.38, 16.99], [4.04, 0.08, 17.73], [7.92, 2.53, 18.65], [7.87, 5.16, 7.4], [9.84, 3.95, 7.88], [9.84, 6.36, 8.84], [9.84, 3.99, 10.42], [9.84, 6.34, 11.25], [7.88, 5.12, 12.05], [9.84, 6.21, 13.7], [7.88, 4.98, 14.5], [9.86, 3.8, 15.34], [7.88, 4.92, 16.95], [5.93, 3.68, 17.83], [9.85, 6.16, 18.66], [7.87, -1.98, 7.4], [9.84, -3.19, 7.88], [9.84, -0.78, 8.84], [9.84, -3.15, 10.42], [9.84, -0.8, 11.25], [7.88, -2.02, 12.05], [9.84, -0.93, 13.7], [7.87, -2.15, 14.48], [9.85, -3.35, 15.31], [7.83, -2.22, 16.87], [7.88, 7.25, 17.71], [9.84, -0.95, 18.22], [9.84, 1.59, 7.4], [1.97, 3.95, 7.88], [1.97, 6.36, 8.84], [1.97, 3.99, 10.42], [1.97, 6.34, 11.25], [9.84, 1.55, 12.05], [1.97, 6.21, 13.7], [9.84, 1.42, 14.49], [1.97, 3.76, 15.36], [9.74, 1.43, 16.85], [7.79, 0.18, 17.82], [1.98, 6.08, 18.14], [1.97, 8.72, 7.4], [3.94, 7.52, 7.88], [3.94, 9.93, 8.84], [3.94, 7.56, 10.42], [3.94, 9.91, 11.25], [1.97, 8.69, 12.05], [3.94, 9.78, 13.7], [1.99, 8.57, 14.53], [3.93, 7.33, 15.39], [1.99, 8.63, 16.98], [9.83, 3.82, 17.86], [3.93, 9.86, 18.66], [5.16, -1.01, 35.8], [5.14, 9.22, 34.41], [2.62, 0.97, 34.45], [4.62, -0.58, 32.7], [7.09, -0.46, 32.53], [3.33, 0.42, 31.31], [6.3, 0.17, 30.2], [4.14, -0.23, 29.01], [3.62, 2.21, 28.76], [5.59, 0.67, 27.21], [6.11, -1.76, 26.95], [4.33, 1.69, 25.77], [5.3, -1.1, 24.66], [5.13, 9.25, 23.46], [2.64, 0.96, 23.26], [4.64, -0.59, 21.54], [7.09, -0.56, 21.45], [3.22, 0.5, 20.25], [7.13, 1.54, 35.8], [5.14, 1.06, 34.41], [4.59, 3.52, 34.45], [6.59, 1.97, 32.7], [9.06, 2.09, 32.53], [5.3, 2.97, 31.31], [8.27, 2.72, 30.2], [6.11, 2.32, 29.01], [5.59, 4.76, 28.76], [7.56, 3.22, 27.21], [8.08, 0.79, 26.95], [6.3, 4.24, 25.77], [7.28, 1.43, 24.63], [5.12, 1.05, 23.43], [4.61, 3.49, 23.27], [6.6, 1.86, 21.54], [9.06, 2.06, 21.41], [5.36, 3.11, 20.3], [1.23, 2.05, 35.8], [9.08, -2.0, 34.41], [8.53, 0.46, 34.45], [0.68, 2.48, 32.7], [3.15, 2.6, 32.53], [9.23, -0.09, 31.31], [2.36, 3.23, 30.2], [10.04, -0.74, 29.01], [9.52, 1.7, 28.76], [1.65, 3.73, 27.21], [2.17, 1.3, 26.95], [10.24, 1.18, 25.77], [1.37, 1.96, 24.67], [9.08, -2.0, 23.46], [8.56, 0.44, 23.2], [0.71, 2.45, 21.59], [3.18, 2.62, 21.53], [9.19, -0.11, 20.26], [9.1, 4.09, 35.8], [7.11, 3.61, 34.41], [6.56, 6.07, 34.45], [8.56, 4.52, 32.7], [11.03, 4.64, 32.53], [7.26, 5.52, 31.31], [10.24, 5.27, 30.2], [8.08, 4.87, 29.01], [7.56, 7.31, 28.76], [9.53, 5.77, 27.21], [10.05, 3.34, 26.95], [8.27, 6.79, 25.77], [9.23, 3.97, 24.64], [7.09, 3.6, 23.41], [6.59, 6.04, 23.3], [8.56, 4.47, 21.53], [11.01, 4.65, 21.53], [7.17, 5.67, 20.37], [3.2, 4.6, 35.8], [1.2, 4.12, 34.41], [10.5, 3.01, 34.45], [2.65, 5.03, 32.7], [5.12, 5.15, 32.53], [1.36, 6.03, 31.31], [4.33, 5.78, 30.2], [2.17, 5.38, 29.01], [1.65, 7.82, 28.76], [3.62, 6.28, 27.21], [4.14, 3.85, 26.95], [2.37, 7.3, 25.77], [3.33, 4.49, 24.67], [1.2, 4.12, 23.44], [10.5, 2.97, 23.22], [2.67, 5.02, 21.56], [5.14, 5.16, 21.56], [1.29, 6.12, 20.27], [11.07, 6.64, 35.8], [9.08, 6.16, 34.41], [6.56, -2.09, 34.45], [10.53, 7.07, 32.7], [1.18, 0.05, 32.53], [9.23, 8.07, 31.31], [0.39, 0.68, 30.2], [10.04, 7.42, 29.01], [7.56, -0.85, 28.76], [9.53, -2.39, 27.21], [2.17, 9.46, 26.95], [8.27, -1.37, 25.77], [11.19, 6.53, 24.68], [9.06, 6.15, 23.45], [6.6, -2.1, 23.27], [10.56, 7.08, 21.64], [1.19, 0.01, 21.56], [9.11, 7.96, 20.22], [5.16, 7.15, 35.8], [3.17, 6.67, 34.41], [2.62, 9.13, 34.45], [4.62, 7.58, 32.7], [7.09, 7.7, 32.53], [3.33, 8.58, 31.31], [6.3, 8.33, 30.2], [4.14, 7.93, 29.01], [1.65, -0.34, 28.76], [5.59, 8.83, 27.21], [6.11, 6.4, 26.95], [2.37, -0.86, 25.77], [5.29, 7.05, 24.68], [3.15, 6.66, 23.46], [2.64, 9.1, 23.29], [4.65, 7.57, 21.66], [7.11, 7.72, 21.58], [3.23, 8.54, 20.38]], "relaxed_positions_A": [[1.97, 1.59, 7.4], [3.94, 0.38, 7.88], [3.94, 2.79, 8.84], [3.94, 0.42, 10.42], [3.94, 2.77, 11.25], [1.97, 1.55, 12.05], [3.94, 2.64, 13.7], [1.99, 1.42, 14.51], [3.96, 0.17, 15.31], [2.03, 1.34, 16.94], [9.82, -3.31, 17.85], [3.88, 2.3, 18.77], [3.94, 5.16, 7.4], [5.91, 3.95, 7.88], [5.91, 6.36, 8.84], [5.91, 3.99, 10.42], [5.91, 6.34, 11.25], [3.94, 5.12, 12.05], [5.91, 6.21, 13.7], [3.94, 4.98, 14.52], [5.93, 3.76, 15.3], [4.02, 4.84, 16.93], [2.08, 3.69, 17.88], [5.93, 6.04, 18.53], [5.9, 8.72, 7.4], [7.87, 7.52, 7.88], [5.91, -0.78, 8.84], [7.88, 7.56, 10.42], [5.91, -0.8, 11.25], [5.91, 8.69, 12.05], [5.91, -0.93, 13.7], [5.88, 8.55, 14.51], [7.85, 7.34, 15.28], [5.9, 8.47, 17.0], [3.96, 7.31, 17.85], [5.97, -1.21, 18.76], [5.9, 1.59, 7.4], [7.87, 0.38, 7.88], [7.87, 2.79, 8.84], [7.88, 0.42, 10.42], [7.88, 2.77, 11.25], [5.91, 1.55, 12.05], [7.88, 2.64, 13.7], [5.91, 1.42, 14.51], [7.84, 0.2, 15.32], [5.89, 1.37, 16.98], [4.08, 0.04, 17.74], [7.91, 2.52, 18.7], [7.87, 5.16, 7.4], [9.84, 3.95, 7.88], [9.84, 6.36, 8.84], [9.84, 3.99, 10.42], [9.84, 6.34, 11.25], [7.88, 5.12, 12.05], [9.84, 6.21, 13.7], [7.89, 4.98, 14.5], [9.87, 3.81, 15.34], [7.9, 4.92, 16.94], [5.96, 3.67, 17.8], [9.87, 6.19, 18.65], [7.87, -1.98, 7.4], [9.84, -3.19, 7.88], [9.84, -0.78, 8.84], [9.84, -3.15, 10.42], [9.84, -0.8, 11.25], [7.88, -2.02, 12.05], [9.84, -0.93, 13.7], [7.88, -2.15, 14.48], [9.86, -3.35, 15.32], [7.85, -2.21, 16.87], [7.89, 7.26, 17.69], [9.86, -0.94, 18.25], [9.84, 1.59, 7.4], [1.97, 3.95, 7.88], [1.97, 6.36, 8.84], [1.97, 3.99, 10.42], [1.97, 6.34, 11.25], [9.84, 1.55, 12.05], [1.97, 6.21, 13.7], [9.84, 1.42, 14.49], [1.97, 3.76, 15.37], [9.74, 1.44, 16.84], [7.78, 0.18, 17.83], [1.97, 6.08, 18.17], [1.97, 8.72, 7.4], [3.94, 7.52, 7.88], [3.94, 9.93, 8.84], [3.94, 7.56, 10.42], [3.94, 9.91, 11.25], [1.97, 8.69, 12.05], [3.94, 9.78, 13.7], [1.98, 8.57, 14.52], [3.93, 7.33, 15.36], [1.99, 8.61, 16.97], [9.81, 3.8, 17.9], [3.93, 9.83, 18.66], [5.15, -1.01, 35.83], [5.12, 9.21, 34.44], [2.6, 0.97, 34.48], [4.6, -0.58, 32.72], [7.07, -0.46, 32.56], [3.31, 0.42, 31.34], [6.28, 0.17, 30.23], [4.12, -0.23, 29.04], [3.6, 2.21, 28.79], [5.57, 0.67, 27.23], [6.09, -1.76, 26.98], [4.32, 1.69, 25.79], [5.28, -1.11, 24.7], [5.09, 9.24, 23.49], [2.61, 0.96, 23.27], [4.59, -0.57, 21.58], [7.06, -0.55, 21.45], [3.2, 0.47, 20.27], [7.12, 1.54, 35.83], [5.12, 1.06, 34.44], [4.57, 3.52, 34.48], [6.57, 1.97, 32.72], [9.04, 2.09, 32.56], [5.28, 2.97, 31.34], [8.25, 2.72, 30.23], [6.09, 2.32, 29.04], [5.57, 4.76, 28.79], [7.54, 3.22, 27.23], [8.06, 0.79, 26.98], [6.29, 4.24, 25.79], [7.26, 1.42, 24.67], [5.09, 1.06, 23.47], [4.58, 3.5, 23.28], [6.55, 1.87, 21.62], [9.02, 2.07, 21.42], [5.39, 3.12, 20.32], [1.21, 2.05, 35.83], [9.06, -2.0, 34.44], [8.51, 0.46, 34.48], [0.67, 2.48, 32.72], [3.14, 2.6, 32.56], [9.22, -0.09, 31.34], [2.35, 3.23, 30.23], [10.03, -0.74, 29.04], [9.51, 1.7, 28.79], [1.63, 3.73, 27.23], [2.15, 1.3, 26.98], [10.22, 1.18, 25.79], [1.35, 1.95, 24.7], [9.05, -1.99, 23.49], [8.52, 0.45, 23.21], [0.69, 2.46, 21.65], [3.16, 2.61, 21.52], [9.2, -0.14, 20.28], [9.09, 4.09, 35.83], [7.09, 3.61, 34.44], [6.54, 6.06, 34.48], [8.54, 4.52, 32.72], [11.01, 4.64, 32.56], [7.25, 5.52, 31.34], [10.22, 5.27, 30.23], [8.06, 4.87, 29.04], [7.54, 7.3, 28.79], [9.51, 5.77, 27.23], [10.03, 3.34, 26.98], [8.25, 6.79, 25.79], [9.22, 3.97, 24.68], [7.06, 3.6, 23.46], [6.55, 6.05, 23.31], [8.51, 4.48, 21.6], [10.97, 4.66, 21.52], [7.13, 5.66, 20.41], [3.18, 4.6, 35.83], [1.18, 4.12, 34.44], [10.48, 3.01, 34.48], [2.63, 5.03, 32.72], [5.11, 5.15, 32.56], [1.34, 6.03, 31.34], [4.32, 5.78, 30.23], [2.15, 5.38, 29.04], [1.63, 7.81, 28.79], [3.6, 6.28, 27.23], [4.12, 3.85, 26.98], [2.35, 7.3, 25.79], [3.31, 4.5, 24.7], [1.17, 4.13, 23.46], [10.47, 2.99, 23.23], [2.63, 5.03, 21.6], [5.12, 5.17, 21.57], [1.29, 6.11, 20.29], [11.05, 6.64, 35.83], [9.06, 6.15, 34.44], [6.54, -2.09, 34.48], [10.51, 7.06, 32.72], [1.17, 0.05, 32.56], [9.22, 8.07, 31.34], [0.38, 0.68, 30.23], [10.03, 7.42, 29.04], [7.54, -0.85, 28.79], [9.51, -2.39, 27.23], [2.15, 9.46, 26.98], [8.25, -1.37, 25.79], [11.17, 6.53, 24.71], [9.02, 6.16, 23.47], [6.57, -2.07, 23.28], [10.52, 7.1, 21.69], [1.15, 0.01, 21.54], [9.09, 7.9, 20.25], [5.15, 7.15, 35.83], [3.15, 6.66, 34.44], [2.6, 9.12, 34.48], [4.6, 7.57, 32.72], [7.07, 7.7, 32.56], [3.31, 8.58, 31.34], [6.28, 8.33, 30.23], [4.12, 7.93, 29.04], [1.63, -0.34, 28.79], [5.57, 8.83, 27.23], [6.09, 6.4, 26.98], [2.35, -0.86, 25.79], [5.27, 7.05, 24.71], [3.12, 6.67, 23.48], [2.59, 9.1, 23.29], [4.62, 7.58, 21.7], [7.08, 7.71, 21.59], [3.22, 8.54, 20.4]], "largest_force_eV_per_A": 0.052}, "run_times": ["structure search with the learned potential PET-MAD and D3 (222 atoms): 357 s on 16 vCPUs (AMD EPYC).", "r²SCAN+rVV10 relaxation of a slab in our DFT code, 3 runs (96 to 222 atoms): 112 to 982 s each on 16 vCPUs (Intel Xeon).", "r²SCAN+rVV10 single point of a slab in our DFT code (222 atoms): 728 s on 60 vCPUs (Intel Xeon).", "r²SCAN+rVV10 single point of a slab in our DFT code, 2 runs (96 to 126 atoms): 149 to 207 s each on 16 vCPUs (Intel Xeon)."]}